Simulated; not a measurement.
{"formula": "SO2F2", "space_group": "P4_12_12", "property": "band gap under pressure", "method": {"name": "r²SCAN+rVV10, from cells of slightly less and more volume with the shape and atoms relaxed, at 0 K", "program": "dft", "known_error": "In our tests of r²SCAN on nine mostly stiff crystals without moments, the gap's dE/d ln V was on average 1.0 eV from the measured one and its dE/dP 7 meV per GPa, though a soft crystal's error per GPa can be many times that."}, "notes": ["Its molecules, chains or layers are only weakly bound to one another, so the modulus, and any slope per GPa, is rough.", "The remaining notes are on the crystal's structure and ground state.", "In a crystal of molecules, the gap in r²SCAN+rVV10 was typically 35 to 45% narrower than by G₀W₀ in our tests."], "caution": "Some of these results are doubtful; see the notes after them.", "structure": {"cell": {"a": 5.055, "c": 11.078}, "sites": [["S", "4a", 0.0782, 0.0782, 0], ["O", "8b", 0.0057, 0.3346, 0.9626], ["F", "8b", 0.0133, 0.1179, 0.4021]], "relaxed_in": "r²SCAN+rVV10", "starting_structure": "a calculated one from the Materials Project"}, "values": {"gap_slope_with_pressure_meV_per_GPa": 36.9, "gap_slope_with_log_volume_eV": -0.39, "least_direct_gap_slope_with_log_volume_eV": -0.51, "hydrostatic_bulk_modulus_GPa": 10.5}, "ground_state": {"method": "r²SCAN+rVV10", "program": "dft", "energy_above_hull_meV_per_atom": 0, "band_gap_eV": 6.96, "magnetic_order": "none"}, "notes_on_the_results": {"notes": ["With 2% less and more volume (steps of 0.02 in ln V), and the shape and atoms relaxed, the pressure changes by +0.23 and −0.19 GPa, which is a bulk modulus of 10.5 GPa. Each 1% of volume changes a by 0.32% and c by 0.35%.", "The r²SCAN+rVV10 gap changes by +8 meV when squeezed and by −7 meV when stretched, so dE/d ln V is −0.39 eV and dE/dP is 36.9 meV per GPa.", "The least direct gap changes by +11 meV when squeezed and by −9 meV when stretched, so its dE/d ln V is −0.51 eV and its dE/dP is 48.5 meV per GPa.", "Its elastic constants didn't settle whether the structure is mechanically stable, and these results are for it with its symmetry kept.", "A slope of under 1 eV in the volume is within the method's error, so even its sign is unsure."]}, "run_times": {"this_property": ["r²SCAN+rVV10 relaxation in a fixed cell, 7 runs (20 atoms, 128 k-points): from 7 s (2 steps) to 17 s (5 steps) on 16 vCPUs (AMD EPYC), summing to 77 s.", "r²SCAN+rVV10 single point with band energies (20 atoms, 75 k-points, bands at 16 k-points): 6 s on 16 vCPUs (AMD EPYC).", "r²SCAN+rVV10 single point with band energies, 2 runs (20 atoms, 32 k-points, bands at 16 k-points): 9 s each on 4 vCPUs (AMD EPYC).", "Together these used 23 vCPU-minutes."]}}